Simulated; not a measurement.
{"formula": "CsPuIrO6", "space_group": "C2/m", "property": "Bader charges", "method": {"name": "r²SCAN+U (U = 1 eV on Pu), with Bader's analysis of the density", "program": "our DFT code", "known_error": "In our tests on over 100 crystals, our DFT code's and VASP's mean charges of an element differed by 0.01 e in the median, and by about 0.3 e at most, in perchlorates, where our DFT code's match a calculation with all the electrons."}, "notes": ["Sites are numbered by element in the order of the structure's list, and are given only where an element's atoms differ by 0.05 e or more.", "A Bader charge is not an oxidation state: in a salt it's usually smaller, and in an alloy it also counts how the atoms share the space.", "Our own script averages the atoms' charges, and gives any maximum of the density on a bond between two like atoms of a non-metal or metalloid to those atoms.", "Electrons between the atoms, as in an electride, count as an atom's unless the density has a maximum there.", "The values leave out spin–orbit coupling.", "The remaining notes are on the crystal's structure and ground state.", "An order of f orbitals can distort a crystal far more here than it really does.", "The magnetic orders were compared without spin–orbit coupling, which is strong on Ir, and can change which is lowest.", "r²SCAN+U can choose the wrong magnetic order, or give one to a crystal that really has none."], "caution": "The crystal's structure or ground state is in some doubt; see the notes after the results.", "values": {"mean_charges_e": {"Cs": 0.92, "Pu": 2.63, "Ir": 2.28, "O": -0.97}, "charges_of_unlike_sites_e": {"Pu1": 2.6, "Pu2": 2.65, "O1": -1.02, "O2": -0.89, "O3": -1.0, "O4": -0.96}, "mean_basin_volumes_Å3": {"Cs": 38.0, "Pu": 14.8, "Ir": 10.8, "O": 14.7}}, "structure": {"cell": {"a": 13.067, "b": 7.306, "c": 7.808, "beta": 125.39}, "sites": [["Cs", "4i", 0.3945, 0, 0.6501], ["Pu", "2a", 0, 0, 0], ["Pu", "2c", 0, 0, 0.5], ["Ir", "4e", 0.25, 0.25, 0], ["O", "4i", 0.0773, 0, 0.3539], ["O", "4i", 0.3011, 0, 0.0388], ["O", "8j", 0.1231, 0.2027, 0.0536], ["O", "8j", 0.129, 0.2136, 0.7097]], "relaxed_in": "r²SCAN+U (U = 1 eV on Pu)", "starting_structure": "a calculated one from the Alexandria database"}, "ground_state": {"method": "r²SCAN+U", "program": "our DFT code", "energy_above_hull_meV_per_atom": 55, "magnetic_order": "ferrimagnetic"}, "notes_on_the_results": {"notes": ["The remaining notes are on the crystal's structure and ground state.", "The crystal's relaxation began in space group Imma with 18 atoms in the primitive cell, and didn't keep that symmetry.", "The ground state's moments on plutonium are the spins alone, without the orbital moments that spin–orbit coupling brings. The real moments on plutonium, and their order, may be quite different, or they may vanish.", "The crystal comes out as a metal with its U, which suits insulators: a U favours moments, and an order of charges or orbitals that would open a gap can be missed."]}, "run_times": {"this_property": ["Our DFT code, r²SCAN+U single point with Bader charges (18 atoms, 300 k-points, spin-polarised): 5.3 min on 16 vCPUs (Intel Xeon)."]}}